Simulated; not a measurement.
{"property": "adsorption energy", "adsorbate": "WCl5", "adsorbate_name": "tungsten pentachloride", "adsorbate_formula": "Cl5W", "surface": "Mo(110), with half a layer of O in threefold hollows (2×1)", "series": ["Adsorption of compounds of W on Mo(110), with half a layer of O in threefold hollows (2×1), changing the ligands", "Adsorption of the compounds MCl5 on Mo(110), with half a layer of O in threefold hollows (2×1), changing the central atom M", "Adsorption of WCl5 on metals with adsorbed O, changing the metal, with its usual cover of O", "Adsorption of WCl5 on the metals, nitrides and oxides that meet in selective deposition, changing the surface"], "definition": "The energy of the slab with one adsorbate, less those of the relaxed clean slab and the free adsorbate, so that a negative one means binding. It has no zero-point, thermal or spin–orbit term.", "method": "Plane-wave PAW DFT, with a dipole correction and Gaussian smearing of 0.2 eV, extrapolated to none. r²SCAN+rVV10 relaxed the slabs at a cutoff of 570 eV with a Γ-centred 3×3 mesh. rev-vdW-DF2 and vdW-DF2 each relaxed the lowest structure and its references again, with no search of its own (so a looser form may be lower in it) and with the slab scaled to its own lattice, at 510 eV (570 for vdW-DF2). The free adsorbate is in a box, at Γ with 0.01 eV of smearing. The DFT code's cutoffs are the middle of a smooth edge, and its single points have its search for lower electronic states. Its runs with the adsorbate are spin-polarised, with a free moment.", "slab": "The slab was cut from the bulk crystal, with 4 atomic layers. The lowest 2 are held at the bulk's places. Its cell has 64 Mo and 8 O, and one adsorbate on one side, which is 0.89 per nm².", "search": "The learned potential PET-MAD with D3 and another learned potential proposed poses from 208 starts and 48 further moves. DFT took a few steps in 12 trials, and went on to relax 4. The search was for the whole molecule, and didn't look for its reactions, whose products may lie much lower. Starts were put in contact, so a barrier may lie between the gas and a structure here.", "known_errors": "This sort of face wasn't checked against measurements. On others r²SCAN+rVV10 mostly bound small adsorbates too strongly, with mean errors of 23% for atoms, radicals and CO on bare metals, 31% for other molecules there and 41% on bare conducting compounds. Against the RPA on its own structures, on Cu, Ru, Mo and TiN, r²SCAN+rVV10 bound molecules more strongly by 0.42 eV on average (44%, in 38 cases), and atoms and radicals by 0.45 eV (12%, in 17). rev-vdW-DF2 did so by 21% and 13%. In 70 random cases, two searches that were at least as thorough as this one differed by over 0.05 eV in five (by up to 1.2 eV, or about 50%), and in a sixth only one of them found a minimum with the molecule whole. So a lower structure is missed in a few per cent or more. In 25 cases, 1.3 to 2 times the area moved the energy by 0.02 eV on average (1%), and 0.19 at most. On ten metallic faces two more held layers moved CO's and O's energies by 0.06 eV on average (2%), and by 0.13 at most.", "notes": ["The pattern of O is borrowed from W(110)."], "doubts": ["Some of these results are doubtful; see the notes after them."], "adsorption_energy_eV": {"r²SCAN+rVV10": -2.54, "rev-vdW-DF2": null, "vdW-DF2": null}, "why_null": {"rev-vdW-DF2": "It didn't keep this form in that functional. It is split into Cl4W (bonded to the surface's Mo and O) and Cl (bonded to the surface's Mo). Within the adsorbate 1 W–Cl bond opened.", "vdW-DF2": "It didn't keep this form in that functional. It is split into Cl4W (bonded to the surface's Mo and O) and Cl (bonded to the surface's Mo). Within the adsorbate 1 W–Cl bond opened. Within the slab 1 Mo–O bond opened."}, "lower_product_from_another_start": {"about": "So in r²SCAN+rVV10 the whole adsorbate is at best metastable. The barrier to this wasn't calculated and may be high, and other products may lie lower.", "binding": "It is split into Cl4W (bonded to the surface's Mo and O) and Cl (bonded to the surface's Mo). Within the adsorbate 1 W–Cl bond opened.", "energy_from_the_same_zero_eV": {"r²SCAN+rVV10": -3.68, "rev-vdW-DF2": -3.26, "vdW-DF2": -2.21}}, "in_r²SCAN+rVV10": {"geometry": {"about": "A bond here is a distance within 0.4 Å of the sum of two covalent radii, or 0.3 Å with H.", "binding": "Its W is bonded to 1 O of the surface; 1 of its Cl is bonded to 2 Mo of the surface; 1 of its Cl is bonded to 3 Mo of the surface.", "bonds_to_the_surface": {"adsorbate W (which had bonds to 5 Cl) to surface O (which had bonds to 3 Mo)": {"ang": [2.0], "bond_index_ICOBI": [0.61]}, "adsorbate Cl (which had bonds to 1 W) to surface Mo (which had 1 O among its neighbours)": {"ang": [2.51, 2.57, 2.66], "bond_index_ICOBI": [0.35, 0.26, 0.22]}, "adsorbate Cl (which had bonds to 1 W) to surface Mo (which had 2 O among its neighbours)": {"ang": [2.8, 2.82], "bond_index_ICOBI": [0.15, 0.12]}}, "height_of_its_lowest_Cl_over_the_outermost_O_ang": 0.94, "its_most_changed_bonds_free_and_adsorbed_ang": {"W–Cl": [[2.234, 2.65], [2.309, 2.716], [2.237, 2.268], [2.31, 2.286]]}, "largest_move_in_the_slab_but_for_H_ang": {"O": 0.24}, "shortest_distance_to_its_periodic_images_ang": 7.42}, "parts_of_the_energy_eV": {"straining_the_slab": 0.52, "straining_the_adsorbate": 2.5, "joining_the_two_in_those_shapes": -5.56}, "rVV10's_term_within_the_whole_eV": -0.8, "bader_charges_e": {"net_on_the_adsorbate's_atoms": -0.48, "at_its_closest_bonds_before_and_after": {"adsorbate W (which had bonds to 5 Cl)": [2.25, 2.12], "surface O (which had bonds to 3 Mo)": [-1.09, -1.21], "surface Mo (which had 1 O among its neighbours)": [0.37, 0.54], "adsorbate Cl (which had bonds to 1 W)": [-0.49, -0.59]}}, "dipole_of_the_free_adsorbate_debye": 0.58, "work_function_clean_and_covered_eV": [5.17, 5.68], "d_band_centre_of_the_clean_site_from_the_fermi_level_eV": {"Mo": -0.37}, "moments_muB": {"free_adsorbate": 1.0, "clean_slab": 0.0, "slab_with_the_adsorbate": 1.83, "of_which_on_the_adsorbate_by_hirshfeld": 1.68}, "vibrations": {"about": "Harmonic and unscaled. The slab is fixed but for atoms bonded to the adsorbate (unless 6.5 or more times as heavy as their partner), so some modes are partly the slab's. The zero-point change is with all of it fixed. The adsorbed list has only modes with over 12% of their kinetic energy on the adsorbate, so it may lack the W–O stretching against the surface, in which mostly the slab's lighter atom moves. Modes against the surface are rough, and those under 100 cm⁻¹ aren't listed.", "free_per_cm": [420, 410, 390, 362, 335, 188, 169, 166, 143, 108], "adsorbed_per_cm": [394, 389, 375, 358, 330, 263, 252, 248, 211, 201, 185, 172, 171, 169, 164, 160, 157, 147, 142, 140, 134, 131, 126, 121, 112], "change_of_zero_point_energy_on_adsorption_eV": 0.01}, "structure": {"about": "In Å, from the slab's nearest atom, with z along the outward normal.", "cell_ang": [[10.891, 0.0, 0.0], [-3.63, 10.268, 0.0], [0.0, 0.0, 29.0]], "adsorbate": ["W -0.48 -0.58 1.86", "Cl 0.32 1.47 2.51", "Cl 1.30 -1.68 2.65", "Cl -1.63 -2.87 0.96", "Cl -1.91 -0.84 3.60", "Cl -2.71 0.36 0.77"], "nearest_atoms_of_the_slab": ["O 0.00 0.00 0.00", "Mo -0.60 -3.37 -1.27", "Mo -2.46 1.82 -1.33", "Mo -1.55 -0.75 -1.35", "Mo -3.23 -3.40 -1.27", "Mo -4.17 -0.84 -1.33", "O 0.93 -2.47 -0.21", "O -5.60 0.12 -0.22", "O -0.97 2.70 -0.18", "O -3.76 -5.06 -0.18", "O -4.70 -2.47 -0.19", "Mo -5.07 1.74 -1.33", "Mo 1.35 -0.85 -1.33", "Mo 0.41 1.72 -1.30"]}}, "orbital_levels_from_the_vacuum_eV": {"about": "An empty level within 1.2 eV of the vacuum is left out.", "r²SCAN+rVV10": {"free_adsorbate": {"highest_filled": -5.87, "lowest_empty": -5.34}}}, "notes_on_the_results": {"doubts": ["It counts as whole, but has 1 W–Cl bond stretched by over 18%, and so has gone part of the way to a reaction."]}, "runs_below": "They are those on the slab with its adsorbate, and any that ran out of memory. The references' had like inputs, and are left out with their warnings. The first steps were stopped after six on purpose, which the DFT code can call a failure.", "run_times": ["relaxations with a learned potential, and not DFT (78 atoms): 15 s on one shared H100.", "search for poses with the learned potential PET-MAD-S 1.6.0 and D3 (78 atoms): 498 s on 16 vCPUs (Intel Xeon).", "r²SCAN+rVV10 first steps from several poses in the DFT code, 4 runs (78 atoms): 1,409 to 3,570 s each on 16 vCPUs (Intel Xeon).", "r²SCAN+rVV10 relaxation, 4 runs (78 atoms): 384 to 1,499 s each on 16 vCPUs (AMD EPYC, Intel Xeon).", "run in the DFT code that needed more memory, 2 runs: 667 to 1,373 s each on 16 vCPUs (Intel Xeon).", "r²SCAN+rVV10 forces at displaced structures, for vibrations, in the DFT code (78 atoms): 11,130 s on 32 vCPUs (Intel Xeon).", "r²SCAN+rVV10 single point (78 atoms): 547 s on 32 vCPUs (AMD EPYC).", "r²SCAN+rVV10 single point (78 atoms): 2,866 s on 16 vCPUs (Intel Xeon).", "run in the DFT code that needed more memory: 353 s on 8 vCPUs (AMD EPYC).", "rev-vdW-DF2 relaxation, 2 runs (78 atoms): 656 to 3,155 s each on 16 vCPUs (AMD EPYC, Intel Xeon).", "rev-vdW-DF2 single point, 2 runs (78 atoms): 60 to 624 s each on 16 vCPUs (AMD EPYC, Intel Xeon).", "vdW-DF2 relaxation, 2 runs (78 atoms): 1,324 to 1,612 s each on 16 vCPUs (AMD EPYC, Intel Xeon).", "vdW-DF2 single point, 2 runs (78 atoms): 295 to 383 s each on 32 vCPUs (AMD EPYC)."]}